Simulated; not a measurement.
{"formula": "La(OH)3", "space_group": "P6_3/m", "property": "phonon spectrum", "method": {"name": "harmonic phonons by finite displacements in r²SCAN", "program": "The DFT code for the forces and phonopy 4.13 for the interpolation, with our own scripts for the force constants and sums", "known_error": "In our tests of r²SCAN on insulators without moments, the highest optical frequency at Γ, without any longitudinal shift, was typically 1.3% from the measured one (91 crystals) and the entropy at 298 K 1.2% (62), with nine in ten within about 6 and 4%, but one soft polar mode was 30% too low."}, "notes": ["The force constants are from frozen waves at 6 distinct wavevectors, on a superlattice that is at least 13 Å across.", "The LO–TO splitting is from Born charges and ε∞ found by perturbation theory with r²SCAN.", "The optical frequencies at Γ are without the shift of the longitudinal modes.", "The sums over the modes are given whether or not the crystal survives to each temperature, and leave out anharmonicity and thermal expansion.", "An instability between the calculated wavevectors could be missed, as could a weak one to a uniform strain.", "The Debye temperature is that of a Debye spectrum with the same mean frequency, and can lie far from the usual one, which rests on the sound waves.", "The dispersion's lines are in the reciprocal axes of the conventional cell, and run from Γ up to the wave that doubles the primitive cell. A point with * is interpolated, which is least sure for the lowest branches, and can make a real mode imaginary. At ζ = 0 the longitudinal modes have their shift for that direction.", "The remaining notes are on the crystal's structure and ground state.", "The gap in r²SCAN is typically 20 to 30% too narrow, by our tests."], "structure": {"cell": {"a": 6.552, "c": 3.841}, "sites": [["La", "2c", "1/3", "2/3", 0.25], ["O", "6h", 0.3913, 0.082, 0.25], ["H", "6h", 0.2762, 0.1324, 0.25]], "relaxed_in": "r²SCAN", "starting_structure": "a calculated one from the Materials Project"}, "values": {"has_imaginary_modes": false, "highest_frequency_cm-1": 3799, "optical_frequencies_at_gamma_cm-1": [109, 111, 137, 137, 180, 199, 199, 236, 236, 238, 238, 256, 256, 267, 279, 279, 306, 306, 336, 336, 344, 409, 409, 429, 563, 563, 610, 625, 625, 653, 653, 653, 696, 3789, 3795, 3795, 3795, 3795, 3795], "highest_longitudinal_frequency_at_gamma_cm-1": 3799, "frequencies_at_zone_boundary_cm-1": {"M": [44, 44, 86, 102, 110, 110, 130, 195, 197, 199, 206, 242, 252, 260, 262, 265, 267, 306, 314, 318, 327, 331, 359, 367, 382, 393, 411, 572, 587, 600, 614, 639, 661, 680, 684, 684, 3790, 3794, 3795, 3796, 3796, 3798], "L": [94, 94, 99, 99, 170, 170, 176, 176, 179, 179, 210, 210, 224, 224, 260, 260, 269, 269, 305, 305, 309, 309, 378, 378, 464, 464, 473, 473, 546, 546, 665, 665, 680, 680, 731, 731, 3792, 3792, 3794, 3794, 3794, 3794], "A": [98, 98, 98, 98, 176, 176, 189, 189, 189, 189, 215, 215, 239, 239, 239, 239, 271, 271, 308, 308, 308, 308, 363, 363, 484, 484, 484, 484, 547, 547, 681, 681, 681, 681, 702, 702, 3791, 3791, 3794, 3794, 3794, 3794]}, "dispersion_cm-1": {"(ζ, 0, 0)": {"ζ = 0": [0, 0, 0, 109, 111, 137, 137, 180, 199, 199, 236, 236, 238, 238, 256, 267, 279, 279, 303, 306, 336, 336, 344, 389, 409, 409, 429, 563, 563, 610, 625, 653, 653, 653, 683, 696, 3789, 3795, 3795, 3795, 3795, 3799], "ζ = 1/4*": [24, 33, 64, 102, 110, 124, 134, 184, 196, 199, 229, 241, 246, 251, 255, 266, 276, 283, 304, 312, 334, 335, 350, 387, 390, 401, 422, 568, 575, 603, 617, 647, 659, 668, 684, 690, 3790, 3794, 3795, 3795, 3796, 3799], "ζ = 1/2": [44, 44, 86, 102, 110, 110, 130, 195, 197, 199, 206, 242, 252, 260, 262, 265, 267, 306, 314, 318, 327, 331, 359, 367, 382, 393, 411, 572, 587, 600, 614, 639, 661, 680, 684, 684, 3790, 3794, 3795, 3796, 3796, 3798]}, "(ζ, ζ, 0)": {"ζ = 0": [0, 0, 0, 109, 111, 137, 137, 180, 199, 199, 236, 236, 238, 238, 256, 267, 279, 279, 303, 306, 336, 336, 344, 389, 409, 409, 429, 563, 563, 610, 625, 653, 653, 653, 683, 696, 3789, 3795, 3795, 3795, 3795, 3799], "ζ = 1/3*": [67, 67, 81, 94, 94, 108, 134, 197, 197, 215, 215, 215, 253, 254, 259, 259, 291, 291, 323, 325, 325, 335, 372, 372, 377, 389, 389, 582, 582, 605, 605, 655, 665, 665, 682, 685, 3790, 3794, 3796, 3796, 3797, 3797], "ζ = 1/2": [44, 44, 86, 102, 110, 110, 130, 195, 197, 199, 206, 242, 252, 260, 262, 265, 267, 306, 314, 318, 327, 331, 359, 367, 382, 393, 411, 572, 587, 600, 614, 639, 661, 680, 684, 684, 3790, 3794, 3795, 3796, 3796, 3798]}, "(0, 0, ζ)": {"ζ = 0": [0, 0, 0, 111, 137, 137, 180, 199, 199, 236, 236, 238, 238, 256, 256, 267, 279, 279, 306, 306, 336, 336, 344, 409, 409, 429, 540, 563, 563, 610, 625, 625, 653, 653, 653, 696, 3789, 3795, 3795, 3795, 3795, 3795], "ζ = 1/4": [40, 40, 116, 130, 130, 152, 179, 179, 191, 215, 215, 243, 246, 246, 247, 247, 269, 283, 304, 304, 324, 324, 338, 411, 443, 443, 528, 528, 541, 579, 650, 650, 672, 675, 675, 709, 3790, 3794, 3795, 3795, 3795, 3795], "ζ = 1/2": [98, 98, 98, 98, 176, 176, 189, 189, 189, 189, 215, 215, 239, 239, 239, 239, 271, 271, 308, 308, 308, 308, 363, 363, 484, 484, 484, 484, 547, 547, 681, 681, 681, 681, 702, 702, 3791, 3791, 3794, 3794, 3794, 3794]}}, "density_of_states": {"bin_width_cm-1": 200, "percent_of_modes": [22, 35, 13, 15, 0, 0, 0, 0, 0, 0, 0, 0, 0, 0, 0, 0, 0, 0, 14]}, "mean_frequency_cm-1": 837, "mean_frequency_by_element_cm-1": {"La": 135, "O": 348, "H": 1559}, "debye_temperature_of_the_mean_frequency_K": 1605, "widest_gap_cm-1": 3052, "branch_groups": [{"branches": 36, "range_cm-1": [0, 737], "kinetic_energy_percent": {"O": 49, "H": 34, "La": 17}}, {"branches": 6, "range_cm-1": [3789, 3799], "kinetic_energy_percent": {"H": 94}}], "zero_point_energy_meV_per_atom": 155.6, "vibrational_free_energy_meV_per_atom": {"50 K": 155, "100 K": 154, "200 K": 146, "298 K": 131, "600 K": 55, "1000 K": -95}, "vibrational_entropy_J_per_K_mol_atoms": {"50 K": 1.2, "100 K": 4.3, "200 K": 11.4, "298 K": 17.4, "600 K": 30.4, "1000 K": 40.9}, "isochoric_heat_capacity_J_per_K_mol_atoms": {"50 K": 2.5, "100 K": 7.0, "200 K": 13.4, "298 K": 16.6, "600 K": 19.9, "1000 K": 21.3}, "isochoric_specific_heat_at_298_K_J_per_g_K": 0.613, "mean_on_site_force_constant_N_per_m": {"La": 211, "O": 346, "H": 281}, "rms_displacement_along_one_axis_at_298_K_Å": {"La": 0.087, "O": 0.114, "H": 0.214}, "rms_displacement_along_one_axis_at_0_K_Å": {"La": 0.035, "O": 0.067, "H": 0.164}, "rms_displacement_by_axis_at_298_K_Å": {"La": {"c": 0.078, "perpendicular to c": 0.091}, "O": {"c": 0.119, "perpendicular to c": 0.111}, "H": {"c": 0.281, "perpendicular to c": 0.171}}}, "measured": ["The measured heat capacity is 16.77 J/(K·mol of atoms), by adiabatic calorimetry (quoted by Padilla and Gysi, Geochimica et Cosmochimica Acta, 2024).", "The measured standard entropy is 16.83 J/(K·mol of atoms), at 298.15 K (quoted by Pan and Zhu, arXiv:2405.03515, 2024).", "The measured highest infrared-active phonon that isn't an LO mode is 3616 cm⁻¹, an O–H stretch, at room temperature, by infrared spectroscopy, on a powder (Yu et al., Nanomaterials, 2020).", "A measured heat capacity is at constant pressure, and so tends to lie above one at constant volume. It also includes any share of the spins and of the conduction electrons.", "A measured entropy includes any share of the spins and of the conduction electrons, and what expansion adds, which a value at a fixed volume leaves out.", "A measured frequency includes anharmonicity, which a harmonic one leaves out, and a mode that the measurement doesn't see can lie higher.", "Measured: heat capacity 117.4 J/(mol K) (298.15 K, adiabatic calorimetry).", "Measured: heat capacity 117.4 J/(mol K), or 16.77 J/(K·mol of atoms) (298.15 K, adiabatic calorimetry).", "Measured: highest zone-centre phonon 3616 cm⁻¹ (hexagonal, powder, FT-IR).", "Measured: standard entropy 117.81 J/(mol K) (hexagonal, 298 K).", "Measured: standard entropy 117.8 J/(mol K)."], "ground_state": {"method": "r²SCAN", "program": "dft", "energy_above_hull_meV_per_atom": 0, "magnetic_order": "none"}, "notes_on_the_results": {"notes": ["The zone's boundary is listed only where a wave doubles the cell. The softest mode there has 73% of its kinetic energy on La and 22% on O, and moves the atoms mostly along c. H moves furthest."]}, "run_times": {"this_property": ["r²SCAN single point, 11 runs (14 atoms, 96 k-points): 7 to 20 s each on 4 vCPUs (AMD EPYC), summing to 2.5 min.", "r²SCAN single point, 44 runs: from 8 s (28 atoms, 48 k-points) to 46 s (56 atoms, 24 k-points) on 16 vCPUs (AMD EPYC), summing to 11 min.", "r²SCAN DFPT permittivity and Born charges with their ground state (14 atoms, 96 k-points, further k-points of its own for the field's response): 9 s on 16 vCPUs (AMD EPYC).", "phonopy, phonon spectrum and thermal properties from given force constants (14 atoms): 4 s on 4 vCPUs (AMD EPYC).", "phonopy, phonon density of states from given force constants (14 atoms): 3 s on 4 vCPUs (AMD EPYC).", "phonopy, phonon dispersion from given force constants (14 atoms): 1 s on 4 vCPUs (AMD EPYC).", "Together these used 3.2 vCPU-hours."]}}